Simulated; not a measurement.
{"formula": "GaTe", "space_group": "C2/m", "property": "sound speeds, the Debye temperature, and rough estimates of the thermal conductivity", "method": {"name": "Christoffel's equation for sound, starting from the crystal as relaxed in revPBE", "program": "dft", "in_general": "The elastic constants, from strained cells in the ground state's own method, give the speeds and the Debye temperature. Cahill's model gives the conductivity of a glass, and Slack's formula a rough one for the crystal, with no scattering calculated and the anharmonicity guessed from Poisson's ratio. In our test on 51 measured crystals, with r²SCAN's elastic constants, Slack's was typically off by a factor of 2.6, either way. The ground state's own program gives the stresses. Our own scripts fit the elastic constants to them, and apply the published formulas."}, "caution": "Some of these results are doubtful; see the notes after them.", "structure": {"cell": {"a": 23.495, "b": 4.178, "c": 13.05, "beta": 121.79}, "sites": [["Ga", "4i", 0.0591, 0, 0.0878], ["Ga", "4i", 0.2772, 0, 0.6818], ["Ga", "4i", 0.3504, 0, 0.5979], ["Te", "4i", 0.0628, 0, 0.3017], ["Te", "4i", 0.3068, 0, 0.3603], ["Te", "4i", 0.3685, 0, 0.9216]], "relaxed_in": "revPBE", "starting_structure": "a measured one from the Crystallography Open Database"}, "values": {"longitudinal_sound_speed_of_a_polycrystal_in_km/s": null, "shear_sound_speed_of_a_polycrystal_in_km/s": null, "Debye_mean_of_the_sound_speeds_in_km/s": null, "highest_sound_speed_in_any_direction_in_km/s": null, "lowest_sound_speed_in_any_direction_in_km/s": null, "acoustic_impedance_of_a_polycrystal_in_MRayl": null, "Debye_temperature_from_the_elastic_constants_in_K": null, "least_lattice_thermal_conductivity_at_300_K_by_Cahill's_model_in_W/(m_K)": null, "lattice_thermal_conductivity_at_300_K_by_Slack's_formula_in_W/(m_K)": null}, "notes_on_the_results": {"notes": ["Sound, from the elastic constants by the DFT code's revPBE: there are no speeds to give.", "Elastic constants in GPa (atoms relaxed under strains of about 1%, x along a and y in the plane of a and b): C₁₁ = 1.1, C₁₂ = 1.2, C₁₃ = 4.8, C₂₂ = 42.8, C₂₃ = 6.1, C₃₃ = 24.9, C₄₄ = 10.3, C₅₅ = 4.8, C₆₆ = 2.0, C₁₅ = 2.1, C₂₅ = 2.6, C₃₅ = 10.8, C₄₆ = 4.6.", "No moduli are given, since a strain in the proportions ε₄ = −0.4, ε₆ = 1 costs too little to tell whether the crystal is mechanically stable."], "on_the_method": {"caveats": ["Its layers, chains or molecules are all but unbound in this functional, so its volume probably depends on where the relaxation stopped."]}}, "run_times": {"this_calculation": ["revPBE relaxation in a fixed cell for the elastic constants, 9 runs (12 atoms, 40 k-points): from 19 s (5 steps) to 63 s (4 steps) on 16 vCPUs (Intel Xeon), summing to 7.0 min."]}}